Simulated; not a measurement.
{"formula": "FeAl2S4", "space_group": "Fd-3m", "property": "band gap", "method": {"name": "HSE06, without phonons or spin–orbit coupling", "program": "dft", "known_error": "In our tests on 44 magnetic insulators of 3d metals, HSE06 missed the measured gap, mostly an edge of absorption, by 0.7 eV on average, and was usually too wide."}, "notes": ["Whether the gap is direct is judged in the zone of the magnetic cell, which is twice as large as the crystal's primitive cell and folds its bands.", "HSE06 can open a false gap in a magnetic chalcogenide, pnictide or intermetallic compound of V, Cr, Fe, Co or Ni that is really a metal, or make a real gap far too wide: in one of our tests three times the measured one.", "The remaining notes are on the crystal's structure and ground state.", "r²SCAN can choose the wrong magnetic order, or give one to a crystal that really has none."], "caution": "The crystal's structure or ground state is in some doubt; see the notes after the results.", "values": {"band_gap_eV": 2.34, "gap_type": "indirect", "least_direct_gap_eV": 2.61}, "structure": {"origin_choice": 2, "cell": {"a": 10.025}, "sites": [["Fe", "8a", 0.125, 0.125, 0.125], ["Al", "16d", 0.5, 0.5, 0.5], ["S", "32e", 0.2591, 0.2591, 0.2591]], "relaxed_in": "r²SCAN", "starting_structure": "a guess, made by putting other elements into another crystal's structure, and relaxing or resizing it with learned potentials"}, "ground_state": {"method": "r²SCAN", "program": "dft", "energy_above_hull_meV_per_atom": 0, "band_gap_eV": 0.59, "magnetic_order": "antiferromagnetic"}, "notes_on_the_results": {"notes": ["The remaining notes are on the crystal's structure and ground state.", "In its magnetic order, a distortion strains the crystal by up to 0.5%, which is averaged out in the structure that is given."]}, "run_times": {"this_property": ["HSE06 single point with band energies (28 atoms, 16 k-points, bands at 7 k-points, spin-polarised): 4.9 min on 16 vCPUs (Intel Xeon).", "PBEsol+U single point (28 atoms, 4 k-points, spin-polarised): 19 s on 4 vCPUs (Intel Xeon).", "PBEsol+U single point (28 atoms, 4 k-points, spin-polarised): 17 s on 16 vCPUs (Intel Xeon).", "PBEsol+U search for the lowest filling of the orbitals (28 atoms, 4 k-points, spin-polarised, light settings): 2.6 min on 4 vCPUs (Intel Xeon).", "HSE06 single point with band energies (28 atoms, 16 k-points, bands at 7 k-points, spin-polarised): 9.3 min on 32 vCPUs (Intel Xeon).", "Together these used 6.5 vCPU-hours."]}}